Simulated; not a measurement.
{"guest": "Rh", "face": "Ru(10-11)", "about": "Rh in place of Ru, from the face inwards. That bears on whether it gathers at the face of a growing film of Ru, or is buried in it. The face was cut from the crystal with a = 2.71, c = 4.28 Å.", "method": "Plane-wave PAW DFT in VASP 6.6.1, with its usual datasets at 450 eV. rev-vdW-DF2 made the structures, from the proposals of the learned potential PET-MAD. RPBE, BEEF-vdW and r²SCAN+rVV10 are single points on those, with all lengths scaled to each one's own lattice. The face is an ideal one, in a small cell with no other defect, and energies are electronic unless they say otherwise. The slab is Ru60, 10.5 Å thick with its lowest 20 atoms held, in a cell of 0.66 nm² by 24.1 Å. Its k-mesh is 3×3 for structures and 4×4 shifted for energies, which are extrapolated from a Gaussian smearing of 0.2 eV, and have a dipole correction. The slab's runs have no spin, and each state was tested for a magnet from one start in rev-vdW-DF2. Against rev-vdW-DF2's, lengths are +0.9% in RPBE, +0.8% in BEEF-vdW, -0.3% in r²SCAN+rVV10. The guest is counted from solid Rh, and the atom that it replaces from solid Ru.", "search": "One Ru atom was replaced in each of 4 of its planes. At each site, PET-MAD relaxed 32 starts up to 1.5 Å off the site, and DFT the lowest one or two that stayed within 2.4 Å of it and left the other atoms on theirs. Any structure in which whole planes of the film had slid was set aside, even if lower, since these values are for the unfaulted film. The guest may be lower between the atoms, on top of the face, or where a neighbour has filled the site, none of which is sought here, and nor is any barrier.", "known_errors": ["Our check against measurements, mostly quoted ones, had only lone atoms in pure metals, with no halogen and only two on a lattice site. It added the interstitials' zero-point energies. For the deepest H's energy against the enthalpy of solution in the bulk, in 14 cases (H), rev-vdW-DF2 was off by a mean 0.11 eV (24% of their mean size), and by 21% in the changes between them, which met our mark. The first figure is 42% in RPBE, 52% in BEEF-vdW and 23% in r²SCAN+rVV10. For the face's state against the deepest, beside the enthalpy of segregation, in 15 cases (C, S, Si and H), rev-vdW-DF2 was off by a mean 0.29 eV (23% of their mean size), and by 56% in the changes between them, which missed our mark. The first figure is 25% in RPBE, 25% in BEEF-vdW and 30% in r²SCAN+rVV10. Those on a lattice site were off by 0.70 eV (50%) and 0.75 eV (79%), against measurements that we had marked beforehand as weak.", "In random samples, the differences between a case's states and tops moved by a mean 0.01 eV (1% of their mean size) and at most 0.10 eV, in 174 cases, with two more k-points each way in rev-vdW-DF2. Lone atoms' formation energies then moved by a mean 0.01 eV (1% of their mean size) and at most 0.14 eV, in 171 cases. The Bader charges' grid wasn't tested.", "Our DFT code, a second code with its own datasets, differed on the energies between states and tops by a mean 0.02 eV (1% of their mean size) and at most 0.14 eV, in 122 cases, and in r²SCAN+rVV10 by a mean 0.02 eV (1% of their mean size) and at most 0.15 eV, in 122 cases. It didn't repeat the formation energies.", "On lattice sites, a larger slab moved those differences in rev-vdW-DF2 by a mean 0.11 eV (13% of their mean size) and at most 0.53 eV, in 18 cases, and the formation energies by a mean 0.09 eV (5% of their mean size) and at most 0.59 eV, in 20 cases.", "Between the atoms, a larger slab moved those differences in rev-vdW-DF2 by a mean 0.08 eV (4% of their mean size) and at most 0.37 eV, in 9 cases, and the formation energies by a mean 0.05 eV (4% of their mean size) and at most 0.20 eV, in 9 cases.", "With three times the starts, on the same potential, 1 of 119 states and 1 of 15 tops were new or over 0.05 eV lower."], "sites": [{"site_under_the_outermost_atoms_Å": 0.0, "the_guest_lies": "in the site", "formation_energy_eV": {"rev-vdW-DF2": -0.43, "RPBE": -0.44, "BEEF-vdW": -0.44, "r²SCAN+rVV10": -0.44, "range": "0.01 eV, 2% of their mean size", "signs": "agree"}, "energy_over_that_at_4.4_Å_eV": {"rev-vdW-DF2": -0.41, "RPBE": -0.42, "BEEF-vdW": -0.43, "r²SCAN+rVV10": -0.42, "range": "0.02 eV, 5% of their mean size", "signs": "agree"}, "in_rev-vdW-DF2": {"move_off_the_site_Å": 0.05, "height_over_the_clean_face's_outermost_atoms_Å": 0.04, "nearest_neighbours_Å": {"Ru": [2.59, 2.64, 2.64, 2.67, 2.67, 2.68, 2.72, 2.72]}, "bader_charge_e": -0.22, "largest_move_of_a_film_atom_Å": 0.02, "it_and_its_neighbours_Å": "Rh 0.00 0.00 0.04; Ru -0.67 -0.93 -2.28; Ru -2.41 -1.03 -0.30; Ru -0.21 -2.61 -0.30; Ru -0.45 1.69 -1.97; Ru 1.75 0.11 -1.97; Ru 1.55 2.16 -0.30; Ru 2.20 -1.61 0.00; Ru -2.23 1.57 0.00"}}, {"site_under_the_outermost_atoms_Å": 0.3, "the_guest_lies": "in the site", "formation_energy_eV": {"rev-vdW-DF2": -0.38, "RPBE": -0.38, "BEEF-vdW": -0.38, "r²SCAN+rVV10": -0.39, "range": "0.01 eV, 3% of their mean size", "signs": "agree"}, "energy_over_that_at_4.4_Å_eV": {"rev-vdW-DF2": -0.35, "RPBE": -0.36, "BEEF-vdW": -0.37, "r²SCAN+rVV10": -0.36, "range": "0.02 eV, 6% of their mean size", "signs": "agree"}, "in_rev-vdW-DF2": {"move_off_the_site_Å": 0.03, "height_over_the_clean_face's_outermost_atoms_Å": -0.26, "nearest_neighbours_Å": {"Ru": [2.63, 2.63, 2.66, 2.67, 2.68, 2.68, 2.68, 2.72, 2.72]}, "bader_charge_e": -0.23, "largest_move_of_a_film_atom_Å": 0.02, "it_and_its_neighbours_Å": "Rh 0.00 0.00 -0.26; Ru 2.41 1.02 0.00; Ru 0.20 2.61 0.00; Ru -2.00 -0.46 -1.96; Ru 0.20 -2.04 -1.96; Ru 1.75 0.10 -2.28; Ru -0.46 1.69 -2.28; Ru -1.56 -2.17 -0.01; Ru 2.21 -1.58 -0.30; Ru -2.20 1.60 -0.30"}}, {"site_under_the_outermost_atoms_Å": 2.3, "the_guest_lies": "in the site", "formation_energy_eV": {"rev-vdW-DF2": 0.14, "RPBE": 0.15, "BEEF-vdW": 0.15, "r²SCAN+rVV10": 0.15, "range": "0.01 eV, 7% of their mean size", "signs": "agree"}, "energy_over_that_at_4.4_Å_eV": {"rev-vdW-DF2": 0.16, "RPBE": 0.17, "BEEF-vdW": 0.16, "r²SCAN+rVV10": 0.17, "range": "0.01 eV, 6% of their mean size", "signs": "agree"}, "in_rev-vdW-DF2": {"move_off_the_site_Å": 0.02, "height_over_the_clean_face's_outermost_atoms_Å": -2.29, "nearest_neighbours_Å": {"Ru": [2.56, 2.65, 2.65, 2.65, 2.65, 2.66, 2.66, 2.67, 2.72, 2.72, 2.73, 2.73]}, "bader_charge_e": -0.15, "largest_move_of_a_film_atom_Å": 0.02, "it_and_its_neighbours_Å": "Rh 0.00 0.00 -2.29; Ru 0.66 0.91 0.00; Ru 0.22 2.62 -1.95; Ru 2.42 1.04 -1.95; Ru -1.74 -0.10 -0.29; Ru 0.46 -1.68 -0.29; Ru -1.97 -0.42 -4.03; Ru 0.23 -2.00 -4.03; Ru -1.54 -2.15 -1.96; Ru 2.21 -1.59 -2.28; Ru -2.21 1.59 -2.28; Ru 1.77 0.13 -4.37; Ru -0.44 1.72 -4.37"}}, {"site_under_the_outermost_atoms_Å": 4.4, "the_guest_lies": "in the site", "formation_energy_eV": {"rev-vdW-DF2": -0.02, "RPBE": -0.02, "BEEF-vdW": -0.01, "r²SCAN+rVV10": -0.02, "range": "0.01 eV, of values near zero", "signs": "too near zero to tell"}, "in_rev-vdW-DF2": {"move_off_the_site_Å": 0.0, "height_over_the_clean_face's_outermost_atoms_Å": -4.37, "nearest_neighbours_Å": {"Ru": [2.65, 2.65, 2.66, 2.66, 2.66, 2.67, 2.71, 2.71, 2.72, 2.72, 2.74, 2.74]}, "bader_charge_e": -0.2, "largest_move_of_a_film_atom_Å": 0.02, "it_and_its_neighbours_Å": "Rh 0.00 0.00 -4.37; Ru 0.22 -2.01 -6.08; Ru -1.98 -0.43 -6.08; Ru -1.54 -2.14 -4.03; Ru 2.42 1.04 -4.02; Ru 0.22 2.63 -4.02; Ru 0.65 0.91 -1.94; Ru 1.76 0.12 -6.42; Ru -0.44 1.71 -6.42; Ru 2.21 -1.58 -4.37; Ru -2.20 1.59 -4.37; Ru -1.77 -0.13 -2.27; Ru 0.44 -1.72 -2.27"}}], "run_times": ["rev-vdW-DF2 single points on a crystal at several volumes in VASP, 2 runs (1 to 2 atoms): 361 to 370 s each on 16 vCPUs (AMD EPYC).", "RPBE single points on a crystal at several volumes in VASP, 2 runs (1 to 2 atoms): 28 to 45 s each on 16 vCPUs (AMD EPYC, Intel Xeon).", "BEEF-vdW single points on a crystal at several volumes in VASP, 2 runs (1 to 2 atoms): 242 to 384 s each on 16 vCPUs (AMD EPYC, Intel Xeon).", "r²SCAN+rVV10 single points on a crystal at several volumes in VASP, 2 runs (1 to 2 atoms): 82 to 132 s each on 16 vCPUs (AMD EPYC).", "a search with the learned potential PET-MAD, 5 runs (60 atoms): 32 to 67 s each on 16 vCPUs (AMD EPYC, Intel Xeon).", "rev-vdW-DF2 relaxation of a slab in VASP, with the learned potential PET-MAD choosing the steps, 6 runs (60 atoms): 928 to 1,639 s each on 16 vCPUs (AMD EPYC, Intel Xeon).", "rev-vdW-DF2 single point on a slab in VASP, with Bader's charges by critic2, 5 runs (60 atoms): 801 to 1,082 s each on 16 vCPUs (AMD EPYC, Intel Xeon).", "RPBE, BEEF-vdW and r²SCAN+rVV10 single points on a slab in VASP, 5 runs (60 atoms): 2,499 to 4,715 s each on 16 vCPUs (AMD EPYC, Intel Xeon).", "rev-vdW-DF2 test for spin in VASP, 5 runs (60 atoms): 2,128 to 3,032 s each on 16 vCPUs (AMD EPYC, Intel Xeon)."]}